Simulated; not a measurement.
{"formula": "Sr4Ag3Bi8", "space_group": "P-4m2", "property": "relaxed structure and formation energy", "method": {"name": "r²SCAN+rVV10", "program": "our DFT code"}, "notes": ["A learned potential took the relaxation's first steps, and DFT finished it. No distortion of lower symmetry was looked for, except any that an order of spins or orbitals brings, so the crystal may be unstable against one.", "The hull is built from a list of measured and predicted phases of these elements, in the same method. Most of those were relaxed by a learned potential and then loosely by DFT, which in a few left the potential's cell as it was.", "In our tests the cohesive energies of 22 transition metals missed by 0.4 eV per atom on average, and a compound carries its elements' errors in proportion.", "Without spin–orbit coupling, which lowers free atoms of Tl, Pb, Bi and Po, the cohesive energy is too high.", "The states at the Fermi level are averaged over about 0.1 eV.", "A label such as Sr1 counts that element's sites, in the structure's order.", "The formation energy is relative to fcc Sr (ferromagnetic in r²SCAN+rVV10, unlike the real metal; the moments lower that metal by about 8 meV per Sr atom), fcc Ag and rhombohedral Bi.", "Our list of phases has no other structure of this formula, so none was compared."], "structure": {"cell": {"a": 4.699, "c": 20.62}, "sites": [["Sr", "2g", 0, 0.5, 0.1237], ["Sr", "2g", 0, 0.5, 0.6138], ["Ag", "1a", 0, 0, 0], ["Ag", "1b", 0.5, 0.5, 0], ["Ag", "1c", 0.5, 0.5, 0.5], ["Bi", "2e", 0, 0, 0.2556], ["Bi", "2f", 0.5, 0.5, 0.2551], ["Bi", "2g", 0, 0.5, 0.4243], ["Bi", "2g", 0, 0.5, 0.9151]], "relaxed_in": "r²SCAN+rVV10", "before_relaxation": {"source": "a calculated one from the Alexandria database", "space_group": "P-4m2", "cell": {"a": 4.822, "c": 20.095}, "sites": [["Sr", "2g", 0, 0.5, 0.1224], ["Sr", "2g", 0, 0.5, 0.6103], ["Ag", "1a", 0, 0, 0], ["Ag", "1b", 0.5, 0.5, 0], ["Ag", "1c", 0.5, 0.5, 0.5], ["Bi", "2e", 0, 0, 0.2577], ["Bi", "2f", 0.5, 0.5, 0.2566], ["Bi", "2g", 0, 0.5, 0.4157], ["Bi", "2g", 0, 0.5, 0.9096]]}}, "values": {"formation_energy_eV_per_atom": -0.478, "energy_above_hull_meV_per_atom": 103, "cohesive_energy_eV_per_atom": 2.99, "band_gap_eV": 0.0, "states_at_fermi_level_per_eV_per_atom": 0.57, "unenhanced_sommerfeld_coefficient_mJ_per_K2_per_mol_of_atoms": 1.35, "density_g_per_cm3": 8.55, "volume_Å3_per_atom": 30.36, "magnetic_order": "none", "formation_energy_with_spin_orbit_eV_per_atom": -0.51, "band_gap_with_spin_orbit_eV": 0.0, "states_at_fermi_level_with_spin_orbit_per_eV_per_atom": 0.58, "dimensions_of_bonding": 3, "is_polar": false, "nearest_neighbours_Å": {"Ag–Bi": 2.82, "Bi–Bi": 3.32, "Sr–Ag": 3.32, "Sr–Bi": 3.41}, "neighbours": {"Sr1": "8 Bi (4 at 3.42, 2 at 3.59 and 2 at 3.60 Å) and 4 Ag at 3.47 Å [distorted cuboctahedron; 1 more Bi at 4.30 Å]", "Sr2": "2 Ag at 3.32 Å and 9 Bi at 3.41 to 3.91 Å", "Ag1 and Ag2": "4 Bi at 2.93 Å, 4 Ag at 3.32 Å and 4 Sr at 3.47 Å", "Ag3": "4 Bi at 2.82 Å and 4 Sr at 3.32 Å", "Bi1 and Bi2": "4 Bi at 3.32 Å and 4 Sr at 3.57 to 3.60 Å", "Bi3": "2 Ag at 2.82 Å (113° apart) and 5 Sr (4 at 3.41 and 1 at 3.91 Å)", "Bi4": "4 Ag at 2.93 Å and 4 Sr at 3.42 Å"}, "lowest_mixture_of_other_formulas": [{"formula": "SrBi2", "space_group": "P2_1/m", "share_of_atoms": 0.8, "formation_energy_eV_per_atom": -0.726, "structure_is_by_analogy": true}, {"formula": "Ag", "share_of_atoms": 0.2}], "energy_above_that_mixture_meV_per_atom": 103}, "notes_on_the_results": {"notes": ["The values with spin–orbit coupling rest on a further run, with no atom moved. All the others leave it out. In our tests on six compounds, our DFT code and VASP differed by 0.01 eV per atom on average in the coupling's effect on the formation energy. The coupling's change in the states at the Fermi level is only rough, above all near a band's edge, since its tetrahedra aren't corrected for the bands' curvature.", "No lower state came from starting with parallel or opposed spins."], "on_the_method": {"known_error": "On compounds with a large volume per atom in our tests, it missed measured formation enthalpies by 0.06 eV per atom and volumes by 1.7% on average. Its competing phases and elements may have used any of our builds. Put on one zero, their energies agreed within 0.13 meV per atom in nine of ten, but about one magnetic run in fifty ended in another state."}}, "run_times": {"relaxation_and_ground_state": ["The learned potential PET-MAD, first guess at the structure, which DFT may not use (15 atoms): 9 s on 4 vCPUs (AMD EPYC).", "Our DFT code, r²SCAN+rVV10 single point, 3 runs (15 atoms): from 28 s (128 k-points, light settings) to 58 s (32 k-points, spin-polarised) on 4 vCPUs (Intel Xeon), summing to 1.9 min.", "Our DFT code, r²SCAN+rVV10 single point, 8 runs: from 11 s (15 atoms, 256 k-points) to 74 s (30 atoms, 36 k-points, spin-polarised, light settings) on 16 vCPUs, summing to 4.8 min.", "Our DFT code, r²SCAN+rVV10 relaxation, 2 runs (15 atoms): 37 s (256 k-points, 6 steps) and 49 s (98 k-points, 5 steps) on 16 vCPUs (Intel Xeon).", "Our DFT code, r²SCAN+rVV10 single point with band energies (15 atoms, 98 k-points, bands at 75 k-points): 40 s on 16 vCPUs (Intel Xeon).", "Our DFT code, r²SCAN+rVV10 single point with density of states (15 atoms, 36 k-points, 288-point k-mesh for the density of states): 9 s on 16 vCPUs (AMD EPYC).", "Our DFT code, r²SCAN+rVV10+SOC single point with density of states (15 atoms, 36 k-points, 288-point k-mesh for the density of states): 82 s on 16 vCPUs (Intel Xeon).", "Together these used 2.4 vCPU-hours."]}}